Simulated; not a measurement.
{"formula": "Ag2In2TeSe3", "space_group": "C2", "property": "point defect", "of": {"defect": "Se on Te's site"}, "method": {"name": "HSE06 supercell at one k-point, with the atoms held where r²SCAN+rVV10 left them after a search in PBEsol, and corrected for its size", "program": "VASP 6.6.1, with our DFT code for the band gap and the permittivities, and pydefect 0.10.1 for the correction"}, "notes": ["An electron that might trap itself beside it wasn't sought. Only the nearest neighbours are listed, so longer bonds may be left out.", "The remaining notes are on the crystal's structure and ground state.", "r²SCAN+rVV10 puts Cu's and Ag's filled d levels too high, so such a compound's gap is typically 0.6 to 1.1 eV too narrow, and can close."], "caution": "Some of these results are doubtful; see the notes after them.", "values": {"host_band_gap_eV": 0.93, "stable_charges": [0], "transition_levels": []}, "structure": {"cell": {"a": 13.485, "b": 6.165, "c": 6.248, "beta": 116.81}, "sites": [["Ag", "4c", 0.1331, 0, 0.8679], ["In", "4c", 0.1272, 0.5196, 0.3848], ["Te", "2a", 0, 0.2526, 0], ["Se", "2b", 0, 0.7603, 0.5], ["Se", "4c", 0.2507, 0.2659, 0.7412]], "relaxed_in": "r²SCAN+rVV10", "starting_structure": "a calculated one from the Open Quantum Materials Database"}, "ground_state": {"method": "r²SCAN+rVV10", "program": "our DFT code", "energy_above_hull_meV_per_atom": 8, "magnetic_order": "none"}, "notes_on_the_results": {"notes": ["Charges from +2 to −2 were calculated, in a supercell of 48 atoms whose images lie 11.5 Å apart. There, at one mean-value k-point, away from Γ, VASP relaxed 15 defect structures with PBEsol, and then, with r²SCAN+rVV10, the best at each charge that the defect held. A relaxation stops, often at its first step in the second functional, once it is predicted to gain under 4 meV more in the first or 8 meV in the second, and that gain is counted. One that runs out of steps may have up to 50 meV left. The size correction (after Kumagai and Oba) uses a static permittivity of 10.2 to 10.9 by axis, from our DFT code's perturbation theory with r²SCAN. That functional gives this crystal a direct gap of only 0.44 eV, so the permittivity is a rough one, from a coarse k-mesh that avoids the points of high symmetry.", "VASP then ran HSE06 on one of the defect's structures and on the perfect cell, with the atoms held. Those are the states that were stable in r²SCAN or might become so, and the hybrid hasn't tested any other charge. The valence-band top is the perfect cell's highest level, moved by r²SCAN's step from its k-point to the true top, and the gap of 0.9 eV is HSE06's by our DFT code. These values leave out spin–orbit coupling, which narrows the ground state's gap by 0.08 eV.", "The defect is neutral at every Fermi level, with no level found in the gap. No positive state was found to be stable in the gap. No negative state was found to be stable in the gap.", "Counting from the valence-band top, the study from r²SCAN+rVV10's energies, in the same gap, has no level in the gap.", "At a charge of 0, it has 2 In at 2.62 Å and 2 Ag at 2.66 Å, where Te had 2 Ag at 2.77 Å and 2 In at 2.78 Å."], "on_the_method": {"known_error": "This sort of defect wasn't checked systematically, but donors' levels deeper than 0.1 eV were 0.3 eV from measured ones on average, and anion vacancies' 0.5 eV."}}, "run_times": {"this_property": ["Our DFT code, r²SCAN single point, 2 runs (8 atoms): 10 s (36 k-points) and 22 s (180 k-points) on 4 vCPUs (AMD EPYC).", "Our DFT code, r²SCAN single point with band energies (8 atoms, 96 k-points, bands at 180 k-points): 14 s on 16 vCPUs (AMD EPYC).", "Our DFT code, r²SCAN single point with band energies, 3 runs (8 atoms, 96 k-points): from 13 s (bands at 6 k-points) to 16 s (bands at 15 k-points) on 4 vCPUs (AMD EPYC), summing to 43 s.", "Our DFT code, HSE06 single point with band energies (8 atoms, 75 k-points, bands at 1 k-point): 2.5 min on 16 vCPUs (AMD EPYC).", "Our DFT code, HSE06 single point (8 atoms, 75 k-points): 1.9 min on 16 vCPUs (AMD EPYC).", "Our DFT code, r²SCAN single point with band energies (8 atoms, 75 k-points, bands at 4 k-points): 13 s on 4 vCPUs (AMD EPYC).", "Our DFT code, r²SCAN DFPT permittivity and Born charges with their ground state (8 atoms, 32 k-points): 1.9 min on 16 vCPUs (AMD EPYC).", "Our DFT code, r²SCAN DFPT Γ-point phonons with their ground state (8 atoms, 32 k-points): 12 min on 16 vCPUs (AMD EPYC).", "pydefect, finite-size charge corrections, 12 runs: 2 s each on 4 vCPUs, summing to 24 s.", "Its runs, timed or not, include those on the perfect crystal, and the semilocal search for the defect's structures."]}}